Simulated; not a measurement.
{"formula": "CaY2Si3O10", "space_group": "P-1", "property": "relaxed structure and formation energy", "method": {"name": "r²SCAN", "program": "dft", "known_error": "On oxides and halides in our tests, it missed measured formation enthalpies by 0.07 eV per atom and volumes by 1% on average. Its competing phases and elements may have used any of our builds. Put on one zero, their energies agreed within 0.13 meV per atom in nine of ten, but about one magnetic run in fifty ended in another state."}, "notes": ["A learned potential took the relaxation's first steps, and DFT finished it. No distortion of lower symmetry was looked for, except any that an order of spins or orbitals brings, so the crystal may be unstable against one.", "The hull is built from a list of measured and predicted phases of these elements, in the same method. Most of those were relaxed by a learned potential and then loosely by DFT, which in a few left the potential's cell as it was.", "In our tests the cohesive energies of 22 transition metals missed by 0.4 eV per atom on average, and a compound carries its elements' errors in proportion.", "A label such as Y1 counts that element's sites, in the structure's order.", "Our list of phases has no other structure of this formula, so none was compared.", "The gap in r²SCAN is typically 20 to 30% too narrow, by our tests."], "values": {"formation_energy_eV_per_atom": -3.432, "energy_above_hull_meV_per_atom": 2, "cohesive_energy_eV_per_atom": 6.73, "band_gap_eV": 5.75, "gap_is_direct": false, "least_direct_gap_eV": 5.84, "density_g_per_cm3": 3.85, "volume_Å3_per_atom": 12.45, "magnetic_order": "none", "dimensions_of_bonding": 3, "is_polar": false, "nearest_neighbours_Å": {"Si–O": 1.59, "Y–O": 2.21, "Ca–O": 2.36}, "neighbours": {"Ca": "8 O at 2.36 to 2.71 Å", "Y1": "6 O at 2.21 to 2.37 Å [YO₆ octahedron, angles 73 to 109°]", "Y2": "7 O at 2.23 to 2.48 Å", "Si1, Si2 and Si3": "4 O at 1.59 to 1.68 Å [SiO₄ tetrahedron, angles 102 to 123°]", "O1": "1 Si at 1.61 Å, 1 Y at 2.24 Å and 2 Ca at 2.44 and 2.61 Å", "O2": "1 Si at 1.59 Å, 1 Y at 2.23 Å and 1 Ca at 2.71 Å", "O3": "2 Si at 1.64 and 1.68 Å (136° apart) and 1 Ca at 2.65 Å", "O4 and O10": "1 Si at 1.62 Å, 1 Y at 2.21 to 2.26 Å and 1 Ca at 2.36 to 2.37 Å", "O5": "2 Si at 1.62 and 1.65 Å (135° apart)", "O6 and O8": "1 Si at 1.63 to 1.64 Å, 2 Y at 2.29 to 2.45 Å and 1 Ca at 2.58 to 2.59 Å", "O7": "1 Si at 1.63 Å and 3 Y (2 at 2.37 and 1 at 2.48 Å)", "O9": "1 Si at 1.62 Å and 2 Y at 2.23 and 2.27 Å"}, "shortest_distances_of_other_pairs_Å": {"Si–Si": 3.02, "Ca–Si": 3.09, "Y–Si": 3.12, "Ca–Y": 3.5, "Y–Y": 3.71, "Ca–Ca": 4.0}, "lowest_mixture_of_other_formulas": [{"formula": "Y2Si2O7", "space_group": "C2/m", "share_of_atoms": 0.688, "formation_energy_eV_per_atom": -3.505, "structure_is_from": "the Materials Project"}, {"formula": "CaSiO3", "space_group": "P-1", "share_of_atoms": 0.312, "formation_energy_eV_per_atom": -3.277, "structure_is_from": "the Materials Project"}], "energy_above_that_mixture_meV_per_atom": 2}, "structure": {"cell": {"a": 6.67, "b": 6.817, "c": 9.191, "alpha": 72.89, "beta": 85.99, "gamma": 87.61}, "sites": [["Ca", "2i", 0.1071, 0.4271, 0.3136], ["Y", "2i", 0.3378, 0.2427, 0.6841], ["Y", "2i", 0.3631, 0.7501, 0.9926], ["Si", "2i", 0.169, 0.2322, 0.043], ["Si", "2i", 0.1669, 0.8659, 0.3337], ["Si", "2i", 0.3772, 0.7542, 0.6284], ["O", "2i", 0.0243, 0.2796, 0.6063], ["O", "2i", 0.0332, 0.706, 0.0435], ["O", "2i", 0.1061, 0.093, 0.2222], ["O", "2i", 0.2453, 0.5535, 0.7108], ["O", "2i", 0.2612, 0.9024, 0.4814], ["O", "2i", 0.3165, 0.4028, 0.0713], ["O", "2i", 0.3236, 0.108, 0.9539], ["O", "2i", 0.3307, 0.7457, 0.2485], ["O", "2i", 0.3873, 0.897, 0.7411], ["O", "2i", 0.4091, 0.3172, 0.4361]], "relaxed_in": "r²SCAN", "before_relaxation": {"source": "a guess, made by putting other elements into another crystal's structure, and relaxing or resizing it with learned potentials", "space_group": "P-1", "cell": {"a": 6.674, "b": 6.823, "c": 9.202, "alpha": 72.83, "beta": 86.03, "gamma": 87.61}, "sites": [["Ca", "2i", 0.1041, 0.4249, 0.3145], ["Y", "2i", 0.3338, 0.2377, 0.6845], ["Y", "2i", 0.3645, 0.7494, 0.9946], ["Si", "2i", 0.1682, 0.2313, 0.0432], ["Si", "2i", 0.17, 0.8654, 0.3342], ["Si", "2i", 0.3805, 0.7519, 0.6284], ["O", "2i", 0.0207, 0.2801, 0.6051], ["O", "2i", 0.0334, 0.7062, 0.044], ["O", "2i", 0.1057, 0.0919, 0.2224], ["O", "2i", 0.2482, 0.5508, 0.7085], ["O", "2i", 0.2644, 0.9023, 0.4817], ["O", "2i", 0.3155, 0.4028, 0.0701], ["O", "2i", 0.3225, 0.1069, 0.9544], ["O", "2i", 0.3337, 0.7459, 0.2493], ["O", "2i", 0.388, 0.8926, 0.7427], ["O", "2i", 0.4047, 0.3158, 0.4362]]}}, "notes_on_the_results": {"notes": ["Through its 8 O, Ca shares a face with 1 Y, edges with 1 Ca, 2 Y and 2 Si, and corners with 2 Y and 5 Si. Through its 6 O, Y1 shares edges with 2 Ca and 2 Y, and corners with 1 Ca and 6 Si. Through its 7 O, Y2 shares a face with 1 Ca, edges with 4 Y and 1 Si, and corners with 1 Ca and 5 Si. Through its 4 O, Si1 shares edges with 1 Ca and 1 Y, and corners with 1 Ca, 4 Y and 1 Si (Si–O–Si 136°). Through its 4 O, Si2 shares an edge with 1 Ca, and corners with 2 Ca, 3 Y and 2 Si (Si–O–Si 135 to 136°). Through its 4 O, Si3 shares corners with 2 Ca, 4 Y and 1 Si (Si–O–Si 135°).", "The formation energy is relative to fcc Ca, hcp Y (ferromagnetic in r²SCAN, unlike the real metal; the moments lower that metal by about 40 meV per Y atom), diamond Si and O₂ molecules.", "The relaxed crystal is itself among the listed phases, one built by analogy with a form of SrY₂Si₃O₁₀.", "No moments survive from a start with parallel spins.", "The band gap is indirect, from the zone-boundary point k = (0, 0.5, 0.5) to Γ. The least direct gap lies at Γ. Here k is in the reciprocal axes of the conventional cell."]}, "run_times": {"relaxation_and_ground_state": ["The learned potential PET-MAD, first guess at the structure, which DFT may not use (32 atoms): 13 s on 4 vCPUs (Intel Xeon).", "r²SCAN single point, 2 runs (32 atoms): 12 s (32 k-points, spin-polarised) and 19 s (120 k-points) on 16 vCPUs (AMD EPYC).", "r²SCAN relaxation (32 atoms, 32 k-points, 6 steps): 17 s on 16 vCPUs (AMD EPYC).", "r²SCAN single point with band energies, 2 runs (32 atoms, 32 k-points): 19 s (bands at 37 k-points) and 23 s (bands at 105 k-points) on 16 vCPUs (AMD EPYC).", "Together these used 25 vCPU-minutes."]}}